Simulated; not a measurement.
{"formula": "Ta4Ga2CN", "space_group": "P-3m1", "property": "orbital make-up of the electronic states", "method": {"name": "r²SCAN, with Löwdin's projections of the states", "program": "our DFT code", "known_error": "In our tests on 61 crystals, our DFT code and VASP agreed within 0.05 eV on a centre and 1 point on a share nine times in ten, but another choice of orbitals often changes a share by 10 to 60% of itself, and typically moves a centre by 0.1 eV, or by 0.3 for an early metal's d and 0.7 for a metal's p."}, "notes": ["Our DFT code projects the states on free atoms' orbitals, made orthogonal by Löwdin's method, and our own script averages over energy, so counts and shares are approximate.", "A shell's centre is the mean energy of the middle 80% of its filled states, over all its element's atoms, and its marks are the means around their 10% and 90% points. Its count includes its share of the bonds, so a formally empty shell has one too.", "What a shell has below the lowest energy that is counted, as in the 2s bands of N, O and F, is left out, so its count can be short.", "Energies are from the Fermi level, and states are counted down to −12 eV, or −17 for Ga 4s. A shell may have gaps between its marks, so its centre is a mean and needn't be a level. Weight in a distant band can pull a mark far out, and the centre too.", "Densities of states are of both spins, and are converged to about 5%, except beside narrow peaks and in dips. Those at the Fermi level are averaged over about 0.1 eV, so beside a steep edge they take in its tail.", "The rest of the states lies in shells that aren't named, such as most elements' outer s, or in no orbital, as between the atoms. Most metals' empty p shells aren't projected on, so their neighbours' counts and shares take in part of that weight.", "These states are calculated without spin–orbit coupling, which would split Ta 5d."], "structure": {"cell": {"a": 3.025, "c": 14.012}, "sites": [["Ta", "2d", "1/3", "2/3", 0.0905], ["Ta", "2d", "1/3", "2/3", 0.4029], ["Ga", "2d", "1/3", "2/3", 0.7526], ["C", "1a", 0, 0, 0], ["N", "1b", 0, 0, 0.5]], "relaxed_in": "r²SCAN", "starting_structure": "a calculated one from the Open Quantum Materials Database"}, "values": {"filled_shells": {"Ta 5d": {"electrons_per_atom": 3.7, "centre_eV": -3.46, "lower_mark_eV": -7.2, "upper_mark_eV": -0.7}, "Ga 4s": {"electrons_per_atom": 1.1, "centre_eV": -7.11, "lower_mark_eV": -10.0, "upper_mark_eV": -3.7}, "Ga 4p": {"electrons_per_atom": 2.2, "centre_eV": -3.85, "lower_mark_eV": -8.3, "upper_mark_eV": -1.8}, "C 2p": {"electrons_per_atom": 3.2, "centre_eV": -5.46, "lower_mark_eV": -7.3, "upper_mark_eV": -3.4}, "N 2p": {"electrons_per_atom": 4.1, "centre_eV": -6.6, "lower_mark_eV": -8.2, "upper_mark_eV": -3.7}}, "states_at_the_fermi_level_per_eV_per_atom": 0.28, "mean_states_per_eV_per_atom_in_ranges_from_the_fermi_level": {"−1.5 to 0 eV": 0.31, "−0.3 to 0 eV": 0.27, "0 to 0.3 eV": 0.32, "0 to 1.5 eV": 0.53}, "shares_at_the_fermi_level_percent": {"Ta 5d": 83, "Ga 4p": 6, "C 2p": 3, "N 2p": 3, "Ga 4s": 2, "the rest": 3}, "states_at_the_fermi_level_per_eV_per_atom_of_its_element": {"Ta 5d": 0.46, "Ga 4s": 0.026, "Ga 4p": 0.064, "C 2p": 0.072, "N 2p": 0.058}}, "ground_state": {"method": "r²SCAN", "program": "our DFT code", "energy_above_hull_meV_per_atom": 89, "magnetic_order": "none"}, "notes_on_the_results": {"notes": ["Within 1.5 eV of the Fermi level the density of states, per eV and atom and averaged over about 0.1 eV, is highest (0.85) at +1.35 eV. Within 1.5 eV of the Fermi level it is lowest (0.23) at −1.35 eV."]}, "run_times": {"this_property": ["Our DFT code, r²SCAN single point with density of states (8 atoms, 507 k-points, 3,125-point k-mesh for the density of states): 17 s on 16 vCPUs (AMD EPYC)."]}}